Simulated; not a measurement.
{"formula": "Hf2TaN4", "space_group": "Fd-3m", "property": "electric field gradients and quadrupole couplings", "method": {"name": "r²SCAN", "program": "dft", "known_error": "In our tests on 74 crystals, 83 quadrupole couplings of various elements lay typically 10% from the measured ones, and within 25% four times in five, though small ones can be far off."}, "notes": ["The gradients are for atoms at rest. Vzz is the tensor's principal value of largest size. A coupling is the size of eQVzz/h, for the isotope's tabulated quadrupole moment Q (Stone, IAEA, INDC(NDS)-0833, 2021).", "Spin–orbit coupling is left out, which can move the gradients at and beside Hf and Ta. In our tests it moved some heavy elements' by next to nothing, and Bi's in Bi₂Se₃ by over half."], "caution": "Some of these results are doubtful; see the notes after them.", "structure": {"origin_choice": 2, "cell": {"a": 8.93}, "sites": [["Hf", "16c", 0, 0, 0], ["Ta", "8b", 0.375, 0.375, 0.375], ["N", "32e", 0.2471, 0.2471, 0.2471]], "relaxed_in": "r²SCAN", "starting_structure": "a calculated one from the Alexandria database"}, "values": {"sites": {"Hf": {"Vzz_1e21_V_per_m2": -1.31, "asymmetry": 0.0, "isotope": "177Hf", "quadrupole_coupling_size_MHz": 107, "highest_NQR_line_MHz": 22.9}, "Ta": {"Vzz_1e21_V_per_m2": 0.0}, "N": {"Vzz_1e21_V_per_m2": 0.52, "asymmetry": 0.0, "Vzz_axis": "along ⟨111⟩ (towards a neighbouring Ta)", "isotope": "14N", "quadrupole_coupling_size_MHz": 0.258, "highest_NQR_line_MHz": 0.194}}}, "ground_state": {"method": "r²SCAN", "program": "dft", "energy_above_hull_meV_per_atom": 104, "magnetic_order": "none"}, "notes_on_the_results": {"notes": ["Among the atoms of N, Vzz lies along 4 different directions.", "By Löwdin's projections, N's p orbital along the axis of Vzz holds 1.39 electrons, and the two across it 1.45 each on average. These counts move charge from anions to cations, so they compare only between sites with like neighbours, and to about 0.03 electron. In our tests an imbalance of under 0.2 electron followed the gradient poorly.", "At Hf, a coarser mesh of k-points may change the gradient by up to a quarter, or by 0.04 × 10²¹ V/m² where it is small."]}, "run_times": {"this_property": ["r²SCAN single point with electric field gradients, 2 runs (14 atoms): 11 s (8×8×8 k-mesh) and 13 s (10×10×10 k-mesh) on 4 vCPUs (AMD EPYC).", "r²SCAN single point (14 atoms, 8×8×8 k-mesh): 14 s on 4 vCPUs (AMD EPYC).", "Together these used 2.5 vCPU-minutes."]}}